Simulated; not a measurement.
{"formula": "KVSbI6", "space_group": "P312", "property": "Bader charges", "method": {"name": "r²SCAN+U+rVV10 (U = 1 eV on V), with Bader's analysis of the density", "program": "our DFT code", "known_error": "In our tests on over 100 crystals, our DFT code's and VASP's mean charges of an element differed by 0.01 e in the median, and by about 0.3 e at most, in perchlorates, where our DFT code's match a calculation with all the electrons."}, "notes": ["A Bader charge is not an oxidation state: in a salt it's usually smaller, and in an alloy it also counts how the atoms share the space.", "Our own script averages the atoms' charges, and gives any maximum of the density on a bond between two like atoms of a non-metal or metalloid to those atoms.", "The values leave out spin–orbit coupling.", "The remaining notes are on the crystal's structure and ground state.", "In our tests on five chlorides and bromides, the gap in r²SCAN with a U was up to 1.5 eV too narrow.", "With spin–orbit coupling a gap in r²SCAN+U+rVV10 is usually too narrow, so it needn't be nearer the real one than the gap without.", "r²SCAN+U+rVV10 can choose the wrong magnetic order, or give one to a crystal that really has none."], "caution": "The crystal's structure or ground state is in some doubt; see the notes after the results.", "structure": {"cell": {"a": 7.578, "c": 7.412}, "sites": [["K", "1a", 0, 0, 0], ["V", "1d", "1/3", "2/3", 0.5], ["Sb", "1f", "2/3", "1/3", 0.5], ["I", "6l", 0.0162, 0.3747, 0.7288]], "relaxed_in": "r²SCAN+U+rVV10 (U = 1 eV on V)", "starting_structure": "a calculated one from the Alexandria database"}, "values": {"mean_charges_e": {"K": 0.83, "V": 1.24, "Sb": 1.08, "I": -0.52}, "mean_basin_volumes_Å3": {"K": 22.5, "V": 13.5, "Sb": 23.2, "I": 50.6}}, "ground_state": {"method": "r²SCAN+U+rVV10", "program": "our DFT code", "energy_above_hull_meV_per_atom": 43, "magnetic_order": "antiferromagnetic"}, "notes_on_the_results": {"notes": ["The remaining notes are on the crystal's structure and ground state.", "The spins lie 7.4 Å or more apart and hardly couple, so they would be paramagnetic at all but the lowest temperatures.", "The ground state's band edges weren't searched for again with spin–orbit coupling, so its gap with that may be too wide."]}, "run_times": {"this_property": ["Our DFT code, r²SCAN+U+rVV10 single point with Bader charges (18 atoms, 90 k-points, spin-polarised): 3.1 min on 16 vCPUs (Intel Xeon)."]}}